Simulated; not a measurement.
{"formula": "Na3ScF6", "space_group": "P2_1/c", "property": "point defect", "of": {"defect": "Nd on Na's site", "site": ["Na", "4e", 0.221, 0.0596, 0.7399]}, "method": {"name": "r²SCAN supercell at one k-point, searched from several starting structures in PBEsol, corrected for its size, and set against HSE06's band edges, with the 4f electrons of Nd held in the core, as many as Nd³⁺ has", "program": "VASP 6.6.1, with our DFT code for the band edges and the permittivity, and pydefect 0.10.1 for the correction", "known_error": "This sort of defect wasn't checked systematically, but donors' levels deeper than 0.1 eV were 0.4 eV from measured ones on average, and anion vacancies' 0.6 eV; any level at which the 4f shell of Nd gains or loses an electron is missing, and so is any charge that needs one; formation energies were 0.5 eV off for Schottky and Frenkel pairs, nearly all in halides, and a like calculation of neutral oxygen vacancies was 0.8 eV off."}, "notes": ["Each charge's spin was chosen at a k-point that splits degenerate levels, and in PBEsol unless another came close there, so a higher one may be the true one. Only the nearest neighbours are listed, so longer bonds may be left out.", "The remaining notes are on the crystal's structure and ground state.", "The gap of a halide in r²SCAN is typically 25 to 35% too narrow, by our tests."], "caution": "Some of these results are doubtful; see the notes after them.", "values": {"stable_charges": null, "transition_levels": null, "formation_energy_with_fermi_level_at_valence_band_top_eV": null, "formation_energy_with_fermi_level_in_mid_gap_eV": null}, "structure": {"cell": {"a": 5.536, "b": 5.792, "c": 9.666, "beta": 123.73}, "sites": [["Na", "2a", 0, 0, 0], ["Na", "4e", 0.221, 0.0596, 0.7399], ["Sc", "2d", 0.5, 0, 0.5], ["F", "4e", 0.1474, 0.1792, 0.4455], ["F", "4e", 0.2483, 0.7137, 0.4198], ["F", "4e", 0.3966, 0.0682, 0.2681]], "relaxed_in": "r²SCAN", "starting_structure": "a measured one from the Crystallography Open Database"}, "ground_state": {"method": "r²SCAN", "program": "our DFT code", "energy_above_hull_meV_per_atom": 0, "magnetic_order": "none"}, "notes_on_the_results": {"notes": ["Charges from +2 to −2 were calculated, in a supercell of 80 atoms whose images lie 11.1 Å apart. There, at one mean-value k-point, away from Γ, VASP relaxed 22 defect structures with PBEsol, and then, with r²SCAN, the best at each charge that the defect held. A relaxation stops, often at its first step in the second functional, once it is predicted to gain under 4 meV more in the first or 8 meV in the second, and that gain is counted. One that runs out of steps may have up to 50 meV left. The size correction (after Kumagai and Oba) uses a static permittivity of 7 to 67 by axis. Of two sites it is on the one that is lowest at a charge of +2, by 0.42 eV in PBEsol. Its other charges were started only there, and on another site its levels may differ.", "The band edges are HSE06's, by our DFT code, 9.3 eV apart. Aligned by the mean electrostatic potential, HSE06's valence-band top lies 1.05 eV below r²SCAN's, and its conduction-band bottom 0.29 eV above r²SCAN's, whose gap is 7.99 eV with the supercell's settings. Unless it is said below, a deep level stays put while those edges move, so its depth changes by that edge's shift.", "The defect's levels aren't settled, since at a charge of −1 and −2 a run didn't finish or didn't settle.", "The study goes on without counting those runs of the defect, so none of the numbers below is settled. As the Fermi level rises through the gap, the defect's charge goes from +2 to +1, then 0, then −1, then −2. (+2/+1) lies 7.75 eV above the valence-band top and 1.58 eV below the conduction-band bottom. (+1/0) lies 8.34 eV above the valence-band top and 0.99 eV below the conduction-band bottom. (0/−1) lies 8.62 eV above the valence-band top and 0.71 eV below the conduction-band bottom. (−1/−2) lies 9.25 eV above the valence-band top and 0.08 eV below the conduction-band bottom.", "At a charge of +2, it has 8 F at 2.32 to 2.47 Å, where Na had 7 F at 2.28 to 2.73 Å. At a charge of +1, with one unpaired electron and 87% of the atoms' spin on one Sc and one Nd, it has 8 F at 2.35 to 2.51 Å, where Na had 7 F at 2.28 to 2.73 Å. At a charge of 0, with two unpaired electrons and 89% of the atoms' spin on one Nd and two Sc, it has 7 F at 2.37 to 2.61 Å, where Na had 7 F at 2.28 to 2.73 Å (of which 1 F is now 3.25 Å away), and lies 0.3 Å off the site. At a charge of −1, with one unpaired electron and 88% of the atoms' spin on three Sc and one Nd, it has 6 F at 2.32 to 2.55 Å, where Na had 7 F at 2.28 to 2.73 Å (of which 2 F are now 3.11 to 3.66 Å away), and lies 0.3 Å off the site, and 2 F atoms have moved 0.9 to 1.1 Å off their sites. At a charge of −2, it has 6 F at 2.34 to 2.69 Å, where Na had 7 F at 2.28 to 2.73 Å (of which 2 F are now 3.32 to 3.78 Å away), and lies 0.3 Å off the site, and 2 F atoms have moved 0.9 to 1.1 Å off their sites.", "Formation energy, not settled: −4.22 eV with the Fermi level in mid-gap (−13.55 eV at the valence-band top and 1.75 eV at the conduction-band bottom), under the conditions of growth that favour the defect most, with chemical potentials, counted from the elements at 0 K, of −0.46 eV for Nd and −0.07 eV for Na, in equilibrium with elemental Sc and solid NaNdF₄ (structure by analogy). Where the energy is below zero, the defect would form until it had moved the Fermi level.", "At a charge of +1 the defect can capture a hole from the valence-band top, which frees 7.75 eV. Its luminescence isn't settled, since its levels aren't, so these numbers are only for information. The atoms then move, by 3.7 amu^½ Å in mass-weighted distance, and give 1.73 eV to phonons, so the emission peaks at 6.01 eV. Of that relaxation, 0.63 eV is the correction for the cell's size, mostly for the ions' polarisation beyond it. The motion and its forces are only those within the cell. By the forces that set off that motion, the phonons' mean energy is 45 meV, and so the Huang–Rhys factor is 39. That makes the band 0.66 eV wide at half its height in the cold, and 0.78 eV at 300 K. The two states' parabolas cross 5.2 eV up, which is the classical barrier to capture without light. Any error in HSE06's gap passes into these energies.", "At a charge of −1 and −2 at least one starting structure didn't settle, or rearranged the whole cell, and is left out. The spin isn't settled, since with no unpaired electrons the charge of 0 lies only about 0.07 eV higher than with two. The 4f electrons of Nd are held in the core, so any band edge, level or trapping that they would bring is left out. That near the conduction-band bottom, and at so high a charge, (−1/−2) may not lie in the gap at all, given the error of the correction for the cell's size."]}, "run_times": {"this_property": ["Our DFT code, r²SCAN single point (20 atoms, 36 k-points): 8 s on 4 vCPUs (AMD EPYC).", "Our DFT code, HSE06 single point with band energies (20 atoms, 24 k-points, bands at 8 k-points): 95 s on 16 vCPUs (AMD EPYC).", "Our DFT code, r²SCAN single point with band energies (20 atoms, 72 k-points, bands at 4 k-points): 17 s on 4 vCPUs (AMD EPYC).", "Our DFT code, r²SCAN DFPT Γ-point phonons, permittivity and Born charges with their ground state (20 atoms, 36 k-points, further k-points of its own for the field's response): 33 s on 16 vCPUs (AMD EPYC).", "pydefect, finite-size charge corrections, 19 runs: 2 to 4 s each on 4 vCPUs, summing to 44 s.", "Its runs, timed or not, include those on the perfect crystal, and any on an element, but not those behind its hull of competing phases."]}}